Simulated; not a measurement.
{"formula": "Ca2CrH6", "space_group": "Fm-3m", "property": "optical response and colour of a metal", "method": {"name": "r²SCAN", "program": "dft", "known_error": "In our tests on 21 metals, its reflectance near 633 nm missed the measured one by 4 percentage points in the median, but by 19 to 28 in copper, TiN and AuAl₂, and in an earlier test by 38 in VN."}, "notes": ["The spectrum is that of independent particles, without local fields or spin–orbit coupling. The free electrons' damping isn't calculated, but taken as 0.1 eV. The transitions between bands are smeared by 0.1 eV, and their lifetimes, which would smooth peaks and dips, are left out.", "A reflectance is a flat surface's at normal incidence, and the colour is that of its mirror reflection in daylight. They and ε are means over polarisations. The film is free-standing and has that mean ε, and the sunlight is AM1.5G. The sphere is far smaller than the wavelength, and a value for a range is a mean over photon energy.", "These are the figures of the magnetic order that is given, and can change much with that order. The plasma energy and colour can be far off if the moments are false. Its magnetic order, with its orbitals, has less symmetry than the structure, and so adds to any difference between polarisations. Domains, or warmth, would average that part out.", "The remaining notes are on the crystal's structure and ground state.", "r²SCAN can give a metal moments that are too large, or that the real one lacks, and can choose the wrong order.", "r²SCAN puts the magnetic metals Cr, Fe and Co too low in energy beside many of their compounds, so this crystal's energy above the hull may be too high."], "caution": "Some of these results are doubtful; see the notes after them.", "values": {"unscreened_plasma_energy_of_free_electrons_eV": null, "lowest_plasmon_eV": null, "interband_onset_eV": null, "reflectance_percent": {"450 nm": 16, "550 nm": 14, "633 nm": 14, "650 nm": 14}, "permittivity_at_633_nm": {"ε1": 4.7, "ε2": 0.54}, "interband_ε2": {"0.5 eV": 1.1, "0.75 eV": 1.0, "1 eV": 0.35, "1.25 eV": 0.1, "1.5 eV": 0.03, "2 eV": 0.54, "3 eV": 1.3, "5 eV": 2.7}, "colour_CIELAB": {"L*": 45, "a*": 1, "b*": -4, "C*": 4}, "sunlight_absorbed_by_an_opaque_piece_percent": 86, "daylight_through_a_10_nm_film_percent": 90, "width_of_hyperbolic_range_eV": null, "absorption_of_a_small_sphere_in_water_um2_per_um3": {"400 to 700 nm": 2.5, "700 to 1350 nm": 0.67}, "mean_interband_ε2_from_800_to_2500_nm": 0.46}, "structure": {"cell": {"a": 7.189}, "sites": [["Ca", "8c", 0.25, 0.25, 0.25], ["Cr", "4a", 0, 0, 0], ["H", "24e", 0.2383, 0, 0]], "relaxed_in": "r²SCAN", "starting_structure": "a calculated one, made by putting other elements into a structure from the Materials Project or the Crystallography Open Database and relaxing it with the learned potential PET-OMat"}, "ground_state": {"method": "r²SCAN", "program": "dft", "energy_above_hull_meV_per_atom": 8, "magnetic_order": "ferromagnetic"}, "notes_on_the_results": {"notes": ["In this method it is a semimetal, whose few free carriers depend on how the Fermi level is smeared. Their plasma energy comes out about 1.2 eV, which is too rough to count as a value, and the plasmon gets none either.", "Up to 8 eV, the mean ε₂ of the transitions between bands has local peaks of 0.68 at 2.3 eV, 2.7 at 4.3 eV and 7.7 at 6.3 eV. It is already over 1 at 0.3 eV, the lowest energy that is looked at, so no onset is given. But it falls under 1 higher up. Counting only energies below 5 eV, it stays there longest from 0.81 eV, and that stretch ends at 2.89 eV.", "At 633 nm, depending on the polarisation, the reflectance runs from 12 to 15%, a contrast of 2 points by the unrounded values.", "Between 0.5 and 5 eV, a small sphere of it in water absorbs with its most prominent peak at 0.53 eV, where its cross-section for each volume is 31 μm² per μm³ and ε is −3.1 + 1.5i for the polarisation that absorbs most. The sphere's plasmon needs ε₁ near −3.5 and a small ε₂.", "From 0.67 eV to 0.73 eV, ε₁ is negative for one polarisation and positive for another. But to count as hyperbolic it has to be larger in size than ε₂ in both, and no such range is 0.05 eV wide. Within that stretch it comes nearest at 0.69 eV, where ε is −0.49 + 1.5i along c and 0.38 + 1.2i along b.", "The order of its spins splits polarisations that the structure makes alike, so its contrast between polarisations and any hyperbolic range may owe something to that order, and aren't given as values.", "The remaining notes are on the crystal's structure and ground state.", "A distortion to a lower symmetry strains the crystal by up to 2.0% and shifts atoms by up to 0.04 Å, which is averaged out in the structure that is given."]}, "run_times": {"this_property": ["r²SCAN single point with independent-particle optics (9 atoms, 10×10×10 k-mesh, 68 bands, k·p interpolation between the k-points, spin-polarised): 96 s on 4 vCPUs (Intel Xeon)."]}}